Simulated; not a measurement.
{"material": "amorphous Al₀.₇Ga₀.₃O₁.₀₉N₀.₂₇ on Ge", "family": "amorphous insulators on silicon, germanium and other cubic channels", "design": {"channel": "Ge", "host": "Al", "guest": "Ga", "share": 0.3, "nitrogen": 0.2}, "what": "one cell of amorphous Al₀.₇Ga₀.₃O₁.₀₉N₀.₂₇", "formula": "Al37Ga16N15O57", "method": "Quenched from the melt with the learned potential PET-MAD, which also gave the vibrations, and relaxed with its cell in r²SCAN (our DFT code). The gap with vibrations is from one snapshot, so its difference from the gap at rest is noisy. A gap is at Γ. It passes over one filled level for every 20 anions, and up to as many empty ones that are spread over fewer than ten atoms. Our DFT code is version 0.2.0, and VASP is version 6.6.1, in our patched build r10. PET-MAD gives forces in two ways, as the gradient of its energy and by a quicker direct prediction, which needn't agree with it. This cell was quenched with the gradient, and the glasses in the method's own check against measurements with the direct forces. The optical permittivity is from r²SCAN in VASP.", "check_against_measurements": {"summary": "This method failed its check, against internal photoemission from one group on 12 channels and photoemission from seven groups on silicon. Between channels, a change in the insulator's conduction edge over the channel's valence edge was 0.68 eV off (root mean square), where 0.5 was allowed and predicting no change gives 0.70. A change of insulator was 0.69 eV off for electrons, against 0.64, and 0.87 for holes, against 0.92. Without silica, both were about twice as far off as predicting no change. Against internal photoemission, the conduction edges of insulators other than silica lay 0.5 eV too low on silicon, on average, and 0.5 eV too high on germanium. Barriers for holes were 0.7 eV too high on average, and Al₂O₃'s and HfO₂'s on silicon 0.9 to 2.3 eV too high. Nine of the alloy channels weren't compared, SiGe among them. The channel's gap, which the barrier for electrons subtracts, is unchecked, as are the density, the permittivity and the bonds.", "properties": {}}, "caveats": ["By our own rule, a cell is partly crystallised if its cations' strongest Bragg peak is over half a perfect crystal's. Glassy ones have 0.15 to 0.4 of it, and some lie between.", "The hybrid's gaps of these glasses can miss those of real films by about 2 eV either way. Silica's is 9.9 eV against a measured 8.9 (Afanas'ev and Stesmans, 2000)."], "quench_ps": 14.4, "partly_crystallised": false, "density_g_cm3": 3.955, "optical_permittivity_zz": 3.402, "gap_ev": {"r2scan": 3.229, "hse06": 4.163, "dielectric_dependent_pbe0": 5.288, "dielectric_dependent_pbe0_with_vibrations": 4.984}, "cations": {"Al": {"anions_around": 4.622, "median_bond_angstrom": 1.831}, "Ga": {"anions_around": 4.125, "median_bond_angstrom": 1.916}}, "largest_force_left_ev_angstrom": 0.029, "structure_from_learned_potential": {"lattice_angstrom": [[11.08, 0.0, 0.0], [0.0, 11.08, 0.0], [0.0, 0.0, 11.08]], "sites_fractional": [["Ga", 0.4045, 0.001, 0.7045], ["O", 0.1916, 0.6975, 0.8967], ["N", 0.8788, 0.2078, 0.0926], ["O", 0.7017, 0.2651, 0.7751], ["O", 0.6377, 0.8771, 0.622], ["O", 0.1685, 0.2498, 0.4051], ["O", 0.6683, 0.827, 0.4118], ["Al", 0.8675, 0.5355, 0.6051], ["N", 0.4875, 0.5797, 0.2393], ["Ga", 0.4465, 0.3944, 0.9659], ["O", 0.4969, 0.2714, 0.6714], ["N", 0.4874, 0.6727, 0.499], ["N", 0.1737, 0.2783, 0.0419], ["N", 0.2732, 0.1107, 0.6736], ["Al", 0.1559, 0.9712, 0.1673], ["O", 0.0194, 0.0272, 0.0975], ["Al", 0.2364, 0.4102, 0.4139], ["Al", 0.8723, 0.0572, 0.1647], ["Ga", 0.4757, 0.4125, 0.2436], ["Ga", 0.8266, 0.5891, 0.2967], ["O", 0.317, 0.3585, 0.2716], ["Al", 0.7637, 0.8274, 0.5384], ["Ga", 0.036, 0.1731, 0.0033], ["Al", 0.6511, 0.153, 0.6665], ["Al", 0.4085, 0.5732, 0.6171], ["Ga", 0.5978, 0.6845, 0.1654], ["Al", 0.5289, 0.1112, 0.386], ["O", 0.6464, 0.735, 0.8191], ["O", 0.228, 0.1136, 0.1895], ["Al", 0.4831, 0.3339, 0.5208], ["Al", 0.0164, 0.7885, 0.6163], ["Al", 0.7817, 0.6739, 0.7707], ["Ga", 0.6829, 0.4506, 0.0771], ["O", 0.9633, 0.4466, 0.7288], ["Ga", 0.6376, 0.5934, 0.5111], ["Ga", 0.2706, 0.7396, 0.7525], ["Al", 0.684, 0.9876, 0.9856], ["O", 0.8735, 0.6226, 0.8907], ["O", 0.9063, 0.789, 0.7426], ["O", 0.9857, 0.6204, 0.2382], ["Al", 0.5289, 0.6461, 0.8885], ["O", 0.5594, 0.4734, 0.6093], ["Al", 0.1763, 0.9944, 0.7836], ["N", 0.5396, 0.3443, 0.0975], ["Ga", 0.9327, 0.7803, 0.1603], ["O", 0.3796, 0.2539, 0.9055], ["Al", 0.089, 0.3742, 0.6729], ["N", 0.7823, 0.5164, 0.455], ["O", 0.4121, 0.1971, 0.4533], ["N", 0.0454, 0.4954, 0.9834], ["Al", 0.7856, 0.2375, 0.9363], ["Al", 0.5251, 0.8425, 0.4997], ["O", 0.6634, 0.1441, 0.99], ["Al", 0.4078, 0.8908, 0.253], ["Al", 0.9772, 0.9403, 0.3835], ["O", 0.5744, 0.3614, 0.3856], ["O", 0.7579, 0.5095, 0.7323], ["O", 0.7711, 0.9534, 0.8565], ["O", 0.7683, 0.9471, 0.1082], ["Al", 0.4079, 0.9073, 0.9883], ["O", 0.3121, 0.4934, 0.9825], ["O", 0.7619, 0.6821, 0.6053], ["Al", 0.9018, 0.4677, 0.877], ["Al", 0.288, 0.6495, 0.0195], ["O", 0.1109, 0.4322, 0.5279], ["O", 0.2066, 0.3647, 0.7792], ["O", 0.4271, 0.0773, 0.0453], ["O", 0.9292, 0.2113, 0.8627], ["Al", 0.735, 0.3786, 0.3736], ["Al", 0.2872, 0.1544, 0.0128], ["Ga", 0.3858, 0.6324, 0.3612], ["O", 0.7819, 0.3957, 0.9538], ["O", 0.8092, 0.1037, 0.6322], ["O", 0.9153, 0.8593, 0.5102], ["O", 0.9957, 0.63, 0.5876], ["Al", 0.2394, 0.8672, 0.526], ["O", 0.5591, 0.9115, 0.934], ["O", 0.3031, 0.8988, 0.1224], ["Al", 0.9381, 0.1368, 0.7189], ["O", 0.3558, 0.4282, 0.5261], ["Al", 0.1927, 0.2695, 0.2136], ["N", 0.773, 0.7298, 0.2153], ["O", 0.0307, 0.2327, 0.6283], ["Ga", 0.81, 0.114, 0.4484], ["O", 0.974, 0.8119, 0.9913], ["O", 0.251, 0.6152, 0.6329], ["O", 0.3915, 0.8805, 0.5882], ["Ga", 0.032, 0.6628, 0.9342], ["O", 0.476, 0.9599, 0.3841], ["Al", 0.9201, 0.896, 0.8583], ["O", 0.1867, 0.6445, 0.1416], ["N", 0.8661, 0.2727, 0.3921], ["Al", 0.0779, 0.52, 0.1526], ["N", 0.7759, 0.4404, 0.219], ["O", 0.5837, 0.1319, 0.2426], ["Al", 0.6305, 0.8945, 0.7831], ["O", 0.1297, 0.7616, 0.4705], ["O", 0.3158, 0.7866, 0.3289], ["N", 0.1619, 0.8559, 0.6807], ["O", 0.3335, 0.9202, 0.8393], ["N", 0.8273, 0.9984, 0.3182], ["O", 0.0085, 0.0072, 0.7835], ["O", 0.4209, 0.7308, 0.9901], ["O", 0.6401, 0.1419, 0.4987], ["Al", 0.5471, 0.1736, 0.098], ["Al", 0.7089, 0.8833, 0.2618], ["O", 0.5527, 0.848, 0.1914], ["Al", 0.6299, 0.4075, 0.7438], ["Al", 0.0172, 0.2344, 0.4648], ["O", 0.18, 0.0745, 0.9245], ["Al", 0.1622, 0.7197, 0.3009], ["O", 0.5356, 0.476, 0.8532], ["N", 0.0608, 0.8574, 0.2561], ["N", 0.2213, 0.5714, 0.3728], ["Ga", 0.2635, 0.1298, 0.4936], ["O", 0.2179, 0.9892, 0.4309], ["O", 0.0636, 0.3791, 0.2331], ["Ga", 0.8999, 0.3173, 0.2176], ["Ga", 0.3401, 0.2517, 0.7449], ["Al", 0.182, 0.4056, 0.9386], ["O", 0.9961, 0.0787, 0.4578], ["O", 0.6237, 0.5999, 0.0234], ["Al", 0.1401, 0.5984, 0.5189], ["O", 0.5595, 0.043, 0.7418], ["O", 0.4233, 0.6594, 0.7605]]}, "structure_after_r2scan": {"lattice_angstrom": [[10.808, -0.364, -0.144], [-0.364, 11.507, 0.012], [-0.144, 0.012, 10.939]], "sites_fractional": [["Ga", 0.4101, 0.0101, 0.6887], ["O", 0.2071, 0.6861, 0.8931], ["N", 0.9036, 0.195, 0.1415], ["O", 0.6928, 0.2732, 0.7474], ["O", 0.6388, 0.8773, 0.6296], ["O", 0.1636, 0.2486, 0.4056], ["O", 0.6727, 0.8251, 0.4196], ["Al", 0.8584, 0.5404, 0.6136], ["N", 0.4958, 0.5715, 0.2461], ["Ga", 0.4417, 0.3925, 0.9672], ["O", 0.4729, 0.2937, 0.6713], ["N", 0.4806, 0.6778, 0.4952], ["N", 0.1602, 0.2663, 0.0299], ["N", 0.269, 0.1057, 0.6763], ["Al", 0.1532, 0.9682, 0.1197], ["O", 0.9931, 0.0141, 0.0435], ["Al", 0.2183, 0.4096, 0.3938], ["Al", 0.8795, 0.0435, 0.1748], ["Ga", 0.4754, 0.4112, 0.2423], ["Ga", 0.8266, 0.5913, 0.2971], ["O", 0.3113, 0.3529, 0.2611], ["Al", 0.7708, 0.8345, 0.55], ["Ga", 0.0066, 0.181, 0.0113], ["Al", 0.6684, 0.142, 0.6553], ["Al", 0.4042, 0.5709, 0.6085], ["Ga", 0.5856, 0.6776, 0.144], ["Al", 0.5236, 0.1109, 0.3825], ["O", 0.6514, 0.7417, 0.8326], ["O", 0.2128, 0.1103, 0.1784], ["Al", 0.4619, 0.3343, 0.513], ["Al", 0.0072, 0.7848, 0.6373], ["Al", 0.7846, 0.6829, 0.7802], ["Ga", 0.6938, 0.4469, 0.0784], ["O", 0.9552, 0.4471, 0.731], ["Ga", 0.6336, 0.6045, 0.5038], ["Ga", 0.2747, 0.7284, 0.7445], ["Al", 0.6843, 0.9991, 0.9912], ["O", 0.8882, 0.6223, 0.8865], ["O", 0.9041, 0.8058, 0.7611], ["O", 0.9952, 0.6294, 0.2442], ["Al", 0.538, 0.6331, 0.8852], ["O", 0.548, 0.4839, 0.5984], ["Al", 0.1889, 0.9797, 0.7847], ["N", 0.5426, 0.3466, 0.0973], ["Ga", 0.9346, 0.7801, 0.1638], ["O", 0.3687, 0.2535, 0.9064], ["Al", 0.0842, 0.3888, 0.6731], ["N", 0.776, 0.5235, 0.4577], ["O", 0.4029, 0.1851, 0.4539], ["N", 0.0471, 0.4939, 0.9976], ["Al", 0.7634, 0.2451, 0.893], ["Al", 0.5254, 0.8431, 0.4964], ["O", 0.6724, 0.1527, 0.9892], ["Al", 0.4172, 0.8821, 0.2408], ["Al", 0.0051, 0.9556, 0.3979], ["O", 0.5673, 0.355, 0.3884], ["O", 0.7459, 0.5159, 0.7368], ["O", 0.776, 0.9589, 0.8694], ["O", 0.757, 0.9483, 0.1177], ["Al", 0.3936, 0.9565, 0.9756], ["O", 0.3098, 0.4834, 0.9985], ["O", 0.7634, 0.6898, 0.6115], ["Al", 0.9047, 0.4736, 0.8829], ["Al", 0.3016, 0.6383, 0.0181], ["O", 0.0881, 0.4295, 0.5155], ["O", 0.2045, 0.3739, 0.7817], ["O", 0.431, 0.098, 0.0484], ["O", 0.9126, 0.2001, 0.8629], ["Al", 0.7318, 0.3817, 0.3822], ["Al", 0.2818, 0.158, 0.0173], ["Ga", 0.3814, 0.6313, 0.3495], ["O", 0.7873, 0.3844, 0.9536], ["O", 0.8179, 0.095, 0.6372], ["O", 0.9304, 0.8649, 0.5216], ["O", 0.9956, 0.6329, 0.5958], ["Al", 0.2319, 0.8609, 0.525], ["O", 0.5501, 0.9242, 0.9388], ["O", 0.3155, 0.9019, 0.1115], ["Al", 0.9529, 0.1301, 0.7223], ["O", 0.3405, 0.4282, 0.5082], ["Al", 0.1796, 0.2596, 0.2085], ["N", 0.7754, 0.7264, 0.2159], ["O", 0.0375, 0.2422, 0.6423], ["Ga", 0.8136, 0.1112, 0.4395], ["O", 0.9936, 0.8029, 0.9991], ["O", 0.2449, 0.6066, 0.6219], ["O", 0.3901, 0.8898, 0.5741], ["Ga", 0.0481, 0.6586, 0.954], ["O", 0.4807, 0.96, 0.3725], ["Al", 0.9326, 0.9118, 0.8886], ["O", 0.1906, 0.6593, 0.1301], ["N", 0.8573, 0.2778, 0.409], ["Al", 0.1006, 0.5285, 0.1832], ["N", 0.785, 0.4387, 0.2257], ["O", 0.5934, 0.1456, 0.247], ["Al", 0.631, 0.8945, 0.7925], ["O", 0.135, 0.7506, 0.454], ["O", 0.3208, 0.781, 0.3164], ["N", 0.1645, 0.8428, 0.6823], ["O", 0.3472, 0.919, 0.8197], ["N", 0.8403, 0.9872, 0.3285], ["O", 0.0271, 0.0126, 0.7911], ["O", 0.4516, 0.6937, 0.0048], ["O", 0.6418, 0.1344, 0.496], ["Al", 0.5598, 0.1871, 0.1016], ["Al", 0.7143, 0.8695, 0.2666], ["O", 0.5582, 0.8305, 0.1973], ["Al", 0.6096, 0.4101, 0.7295], ["Al", 0.0138, 0.251, 0.4783], ["O", 0.2174, 0.0245, 0.9503], ["Al", 0.1583, 0.7333, 0.2889], ["O", 0.5269, 0.4714, 0.8485], ["N", 0.0662, 0.8738, 0.2428], ["N", 0.2075, 0.5659, 0.3491], ["Ga", 0.2419, 0.1261, 0.4946], ["O", 0.1816, 0.981, 0.444], ["O", 0.0754, 0.3813, 0.2437], ["Ga", 0.9022, 0.3203, 0.2383], ["Ga", 0.3229, 0.2544, 0.7448], ["Al", 0.1723, 0.4036, 0.945], ["O", 0.9956, 0.0971, 0.4699], ["O", 0.6472, 0.587, 0.0183], ["Al", 0.1291, 0.5982, 0.5037], ["O", 0.5682, 0.048, 0.7393], ["O", 0.4262, 0.6528, 0.7561]]}, "run_times": ["r²SCAN and HSE06 on the channel's crystal in our DFT code (8 atoms): 44 s on 16 vCPUs (Intel Xeon).", "melt and quench of the insulator on the channel with PET-MAD, 10 runs (261 atoms): 768 to 1,365 s each on 16 vCPUs (AMD EPYC, Intel Xeon).", "r²SCAN relaxation of the stack in our DFT code, 10 runs (261 atoms): 346 to 709 s each on 16 vCPUs (Intel Xeon).", "melt, quench and vibrations of the glass with PET-MAD, on its energy's gradient, 6 runs (125 atoms): 3,191 to 5,780 s each on 4 vCPUs (AMD EPYC, Intel Xeon).", "r²SCAN relaxation of the glass in our DFT code, 6 runs (125 atoms): 97 to 884 s each on 16 vCPUs (AMD EPYC, Intel Xeon).", "levels of the glass in our DFT code, once with HSE06 and twice with dielectric-dependent PBE0, 6 runs (125 atoms): 226 to 333 s each on 16 vCPUs (AMD EPYC, Intel Xeon)."]}